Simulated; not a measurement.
{"formula": "Na2ZnSn2S6", "space_group": "Fdd2", "property": "an insulator's quasiparticle gap, as photoemission measures it", "method": {"name": "G₀W₀, starting from the crystal as relaxed in r²SCAN+rVV10", "program": "dft", "settings": {"start": "PBE"}, "as_run": ["G₀W₀ from PBE, by the DFT code, on the structure that r²SCAN+rVV10 relaxed in the DFT code, with the screening's full dependence on frequency and without spin–orbit coupling or phonons."], "by_quantity": ["band gap, least direct gap: G₀W₀ from PBE"], "in_general": "One step of many-body perturbation theory corrects a starting functional's band edges for screened exchange and correlation. Excitons, phonons and spin–orbit coupling, which usually lower absorption edges, are left out. Started from r²SCAN it averaged 0.1 eV above 24 simple solids' measured gaps, and started from HSE06 0.3, scattering by 0.2. From r²SCAN, shallow filled d levels left gaps too narrow, by 1.4 eV in CuCl and 0.5 in ZnO, probably partly because our basis is incomplete. The DFT code calculates the quasiparticle levels. Our own scripts extrapolate them in plane waves and k-points, interpolate the corrections onto the crystal's denser bands, and for heavy atoms may estimate spin–orbit coupling from its effect in r²SCAN.", "caveats": ["One step of GW depends on its start. From PBE it usually leaves gaps too narrow, most with shallow filled d levels, or where it more than doubles PBE's gap."]}, "notes": ["G₀W₀ from PBE, by the DFT code, on the structure that r²SCAN+rVV10 relaxed in the DFT code, with the screening's full dependence on frequency and without spin–orbit coupling or phonons."], "caution": "Some of these results are doubtful; see the notes after them.", "values": {"band_gap_by_G₀W₀_from_PBE_in_eV": 3.17, "least_direct_gap_by_G₀W₀_from_PBE_in_eV": 3.17, "excess_of_the_least_direct_gap_over_the_band_gap_by_G₀W₀_from_PBE_in_eV": 0}, "structure": {"cell": {"a": 13.008, "b": 23.448, "c": 7.241}, "sites": [["Na", "16b", 0.0785, 0.2005, 0], ["Zn", "8a", 0, 0, 0.2376], ["Sn", "16b", 0.1225, 0.1111, 0.5143], ["S", "16b", 0.0372, 0.4208, 0.5545], ["S", "16b", 0.0547, 0.3629, 0.0762], ["S", "16b", 0.1044, 0.2648, 0.6724]], "relaxed_in": "r²SCAN+rVV10", "starting_structure": "a measured one from the Crystallography Open Database"}, "notes_on_the_results": {"notes": ["Band gap by G₀W₀: 3.17 eV, direct, at Γ. Other k-points, in another valley or along a flat band, lie so near an edge in energy that whether the gap is direct is too close to tell. Taken at face value, the valence band is 0.03 eV lower at the zone-boundary point k = (0, 1, 0) than at Γ. Here k is in the reciprocal axes of the conventional cell.", "In PBE, G₀W₀'s two edge states lie 1.79 eV apart. With bare exact exchange in place of PBE's exchange and correlation they would lie 8.9 eV apart, so screening takes back 5.7 eV. The quasiparticles' weights Z are 0.74 at the top and 0.78 at the bottom.", "Convergence: 12 k-points, with the screening and the empty bands cut off at 100 eV, give an unconverged 3.12 eV. Extrapolating the mesh, from 8 and 12 points, changes that by +0.03 eV. Extrapolating the basis, by runs with harder PAW files and cutoffs of up to 260 eV on a coarser mesh, and by a remainder that is fitted to higher cutoffs in small cells, changes it by +0.02 eV. The numerical error is about ±0.06 eV, mostly from the basis.", "Spin–orbit coupling changes r²SCAN's gap by under 0.02 eV."], "on_the_method": {"caveats": ["The numerical error is about ±0.06 eV, mostly from the basis."], "uncertainty_of_the_calculation": {"band gap": "0.06 eV"}}}, "run_times": {"this_calculation": ["G₀W₀@PBE quasiparticle energies with their ground state, 4 runs (22 atoms): from 2.7 min (3 k-points, 1,467 bands, 105 eV screening cutoff) to 16 min (12 k-points, 1,348 bands, 100 eV screening cutoff) on 16 vCPUs (AMD EPYC), summing to 39 min.", "G₀W₀@PBE quasiparticle energies with their ground state (22 atoms, 3 k-points, 1,348 bands, 100 eV screening cutoff): 5.6 min on 4 vCPUs (AMD EPYC).", "G₀W₀@PBE quasiparticle energies with their ground state (22 atoms, 3 k-points, 5,374 bands, 260 eV screening cutoff): 44 min on 60 vCPUs (AMD EPYC).", "r²SCAN+rVV10 single point with band energies (22 atoms, 20 k-points, bands at 3 k-points): 15 s on 4 vCPUs (AMD EPYC).", "r²SCAN single point (22 atoms, 20 k-points): 13 s on 4 vCPUs (AMD EPYC).", "r²SCAN single point (22 atoms, 75 k-points): 10 s on 16 vCPUs (AMD EPYC).", "r²SCAN single point with band energies (22 atoms, 20 k-points, bands at 27 k-points): 9 s on 16 vCPUs (AMD EPYC).", "r²SCAN single point with band energies, 3 runs (22 atoms, 20 k-points): from 12 s (bands at 1 k-point) to 18 s (bands at 8 k-points) on 4 vCPUs (AMD EPYC), summing to 46 s.", "r²SCAN+SOC single point with band energies (22 atoms, 20 k-points, with a search for the band edges over many further k-points): 54 s on 16 vCPUs (AMD EPYC).", "Together these used 55 vCPU-hours."]}}